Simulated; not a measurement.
{"formula": "LiNbO3", "space_group": "R-3", "property": "point defect", "of": {"defect": "Li on Nb's site"}, "method": {"name": "r²SCAN supercell at one k-point, searched from several starting structures in PBEsol, relaxed in VASP, given its energies by single points in our DFT code, corrected for its size, and set against HSE06's band edges", "program": "VASP 6.6.1 for the supercells' structures, with our DFT code for their energies, our DFT code for the band edges and the permittivity, and pydefect 0.10.1 for the correction", "known_error": "This sort of defect wasn't checked systematically, but donors' levels deeper than 0.1 eV were 0.4 eV from measured ones on average, and anion vacancies' 0.6 eV; formation energies were 0.5 eV off for Schottky and Frenkel pairs, nearly all in halides, and a like calculation of neutral oxygen vacancies was 0.8 eV off. All those tests but the oxygen vacancies' had VASP's energies for the supercells, and not our DFT code's. The cells weren't relaxed again in our DFT code, which would usually change the energies only slightly."}, "notes": ["Charges from +4 to −4 were calculated, in a supercell of 80 atoms whose images lie 10.4 Å apart. There, at one mean-value k-point, away from Γ, VASP relaxed 39 defect structures with PBEsol, and then, with r²SCAN, the best at each charge that the defect held. A relaxation stops, often at its first step in the second functional, once it is predicted to gain under 4 meV more in the first or 8 meV in the second, and that gain is counted. One that runs out of steps may have up to 50 meV left. The size correction (after Kumagai and Oba) uses a static permittivity of 11 to 27 by axis.", "The remaining notes are on the crystal's structure and ground state.", "A real form can lie above another if it is made at high pressure or temperature. DFT can also misrank two forms, as r²SCAN puts rutile above anatase, and hcp Co above bcc.", "In a wide-gap oxide of Ti, V, Nb, Ta, Mo or W, the gap in r²SCAN is typically 0 to 15% below the measured edge of absorption, by our tests."], "caution": "Some of these results are doubtful; see the notes after them.", "values": {"host_band_gap_eV": 5.5, "stable_charges": [4, 3, 2, 1, -1, -4], "further_charges_may_be_stable": true, "transition_levels": [{"charges": "+4/+3", "above_valence_band_eV": 0.67, "below_conduction_band_eV": 4.83}, {"charges": "+3/+2", "above_valence_band_eV": 1.24, "below_conduction_band_eV": 4.26}, {"charges": "+2/+1", "above_valence_band_eV": 1.42, "below_conduction_band_eV": 4.08}, {"charges": "+1/-1", "above_valence_band_eV": 2.17, "below_conduction_band_eV": 3.33}, {"charges": "-1/-4", "above_valence_band_eV": 2.3, "below_conduction_band_eV": 3.2}], "formation_energy_with_fermi_level_at_valence_band_top_eV": {"+4": 0.53, "+3": 1.21, "+2": 2.44, "+1": 3.86, "0": 6.09, "-1": 8.19, "-2": 10.87, "-3": 12.97, "-4": 15.08}, "formation_energy_with_fermi_level_in_mid_gap_eV": 4.08, "growth_for_these_energies": {"favours_the_defect": "most", "chemical_potentials_from_elements_at_0_K_eV": {"Li": -3.02, "Nb": -7.42}, "in_equilibrium_with": ["solid Li₃NbO₄ from the Materials Project", "solid LiNb₃O₈ from the Materials Project", "solid Li₁₇Nb₁₈O₅₄ from the Materials Project"]}, "opposite_growth": {"chemical_potentials_from_elements_at_0_K_eV": {"Li": -1.88, "Nb": -1.72}, "in_equilibrium_with": ["solid Li₃NbO₄ from the Materials Project", "solid LiNbO₂ from the Materials Project"], "adds_to_formation_energy_eV": 4.57}, "unpaired_electrons": {"+4": 2, "+3": 1, "+2": 0, "+1": 1, "-1": 1, "-4": 0}}, "structure": {"cell": {"a": 5.209, "c": 14.218}, "sites": [["Li", "6c", 0, 0, 0.1432], ["Nb", "6c", 0, 0, 0.3562], ["O", "18f", 0.0289, 0.3173, 0.2556]], "relaxed_in": "r²SCAN", "starting_structure": "a measured one from the Crystallography Open Database"}, "ground_state": {"method": "r²SCAN", "program": "our DFT code", "energy_above_hull_meV_per_atom": 31, "magnetic_order": "none"}, "notes_on_the_results": {"notes": ["Aligned by the mean electrostatic potential, HSE06's valence-band top lies 0.72 eV below r²SCAN's, and its conduction-band bottom 0.42 eV above r²SCAN's, whose gap is 4.36 eV with the supercell's settings. Unless it is said below, a deep level stays put while those edges move, so its depth changes by that edge's shift.", "The formation energies and levels are from single points in our DFT code with r²SCAN, at the same k-point, on the structures that VASP relaxed: the perfect cell's and the defect's at charges of +4, +3, +2, +1, 0, −1, −2, −3 and −4. The elements' energies are our DFT code's too, as the chemical potentials are. The structures, the spins, the orbitals that decide which states count and the relaxation that follows a capture are VASP's. So are r²SCAN's own gap and band edges above, and the energy by which the perfect crystal traps a carrier, which therefore compares only roughly with the energies here.", "The level (+1/−1) takes more than one electron at once, but there the charge 0 lies 0.06 eV higher, so near that a negative U isn't shown. The level (−1/−4) takes more than one electron at once (negative U), and there the charge −2 lies 0.38 eV higher and −3 lies 0.19 eV higher.", "At a charge of −4, it has 3 O at 1.92 Å, where Nb had 6 O at 1.88 to 2.13 Å (of which 3 O are now 2.50 Å away), and lies 0.3 Å off the site. At a charge of −1, with one unpaired electron and 90% of the atoms' spin on two O, it has 5 O at 1.81 to 2.12 Å, where Nb had 6 O at 1.88 to 2.13 Å (of which 1 O is now 2.61 Å away), and lies 0.5 Å off the site, and two O have formed a bond of 1.36 Å. At a charge of +1, with one unpaired electron and 87% of the atoms' spin on two O, it has 5 O at 1.85 to 2.24 Å, where Nb had 6 O at 1.88 to 2.13 Å (of which 1 O is now 3.05 Å away), and lies 0.7 Å off the site, and 2 O atoms have moved 2.5 to 2.6 Å off their sites, and two O have formed a bond of 1.35 Å. At a charge of +2, it has 5 O at 1.91 to 2.31 Å, where Nb had 6 O at 1.88 to 2.13 Å (of which 1 O is now 2.42 Å away), and lies 0.6 Å off the site, and 2 O atoms have moved 1.7 to 2.1 Å off their sites, and two O have formed a bond of 1.45 Å. At a charge of +3, with one unpaired electron and 72% of the atoms' spin on two O, it has 5 O at 1.88 to 2.21 Å, where Nb had 6 O at 1.88 to 2.13 Å (of which 1 O is now 2.43 Å away), and lies 0.7 Å off the site, and one O atom has moved 2.2 Å off its site, and two O have formed a bond of 1.33 Å.", "At a charge of 0 it or the atoms near it can rearrange, but the best such structure that was found misses being stable by 0.06 eV where it comes nearest: it has 4 O at 1.84 to 2.12 Å, where Nb had 6 O at 1.88 to 2.13 Å (of which 2 O are now 3.05 to 3.18 Å away), and lies 1.2 Å off the site, and one O atom has moved 1.7 Å towards the defect's site, and two O have formed a bond of 1.45 Å.", "These energies put the crystal 4 meV per atom above its competing phases of other formulas, which is within the functional's error, so it is taken as level with them, which narrows the chemical potentials' range or fixes them.", "At a charge of −1 the defect can capture an electron from the conduction-band bottom, which frees 2.82 eV. Its luminescence isn't settled, since with the atoms held the charge of −2 didn't stay on the defect, so these numbers are only for information. The atoms then move, and give 2.88 eV to phonons, which is more than that, so it gives off no light. By the forces that set off that motion, the phonons' mean energy is 15 meV, and so the Huang–Rhys factor is 197. The two states' parabolas cross 0.00 eV up, which is the classical barrier to capture without light. Any error in HSE06's gap passes into these energies. This capture is at the level (−1/−2), 2.68 eV above the valence-band top and 2.82 eV below the conduction-band bottom. That isn't among the levels above, since the state at a charge of −2 misses being stable by 0.38 eV where it comes nearest. In that state, with two unpaired electrons and 77% of the atoms' spin on two O, it has 6 O at 2.01 to 2.26 Å, where Nb had 6 O at 1.88 to 2.13 Å, and lies 0.3 Å off the site. Stiff modes rule the phonons' mean energy, so the Huang–Rhys factor is a lower bound. The electron is taken from its band's edge, though by this method it first traps itself in this crystal, by 0.84 eV, which would lower the zero-phonon line by as much.", "At a charge of +4 at least one starting structure didn't settle, or rearranged the whole cell, and is left out.", "O₂ is taken as no richer than at 1000 K and 1 bar, and all else is at 0 K. With the Fermi level less than 1.73 eV below the conduction-band bottom its energy is below zero, so it would form until it had pushed the Fermi level back.", "The size correction reaches 2.2 eV, so the energy at a charge of −4 is less sure. The level (+4/+3) lies inside r²SCAN's own valence band, and would leave the gap if it moved with that edge to HSE06's. By this method, the last hole at a charge of +4 is bound hardly more deeply, if at all, than one that traps itself in the perfect crystal, which gains 0.77 eV with its self-interaction avoided. So it may belong or pass to the host, and that charge may not be stable. The charge +2 is stable by only 0.09 eV, which is within this method's error, so it may not be stable at all. Its structure at a charge of +4 isn't described here, and may differ by bonds that are broken or made. Each charge's spin was chosen at a k-point that splits degenerate levels, and in PBEsol unless another came close there, so a higher one may be the true one. This Li has no valence electron left to give once the defect's charge is −4, so at +2 the further holes are on the host's atoms. Only the nearest neighbours are listed, so longer bonds may be left out. In such a compound of Nb, HSE06's gap may be too wide as well as too narrow, and the levels' depths err with it. The edges' error also passes into the formation energies of charged states, and of those with a shallow or localised carrier.", "The remaining notes are on the crystal's structure and ground state.", "The crystal lies 31 meV per atom above another structure of this formula, a measured one (COD 2101175) in space group R3c."]}, "run_times": {"this_property": ["Our DFT code, r²SCAN single point, 11 runs: from 4 s (10 atoms, 98 k-points) to 1.7 min (80 atoms, 1 k-point, spin-polarised, charged cell) on 4 vCPUs, summing to 9.4 min.", "Our DFT code, HSE06 single point with band energies (10 atoms, 4×4×4 k-mesh, bands at 3 k-points): 20 s on 16 vCPUs (AMD EPYC).", "Our DFT code, r²SCAN single point with band energies (10 atoms, 196 k-points, bands at 4 k-points): 6 s on 4 vCPUs (AMD EPYC).", "Our DFT code, r²SCAN DFPT Γ-point phonons, permittivity and Born charges with their ground state (10 atoms, 98 k-points, further k-points of its own for the field's response): 13 s on 16 vCPUs (AMD EPYC).", "pydefect, finite-size charge corrections, 46 runs: 2 to 5 s each on 4 vCPUs, summing to 2.2 min.", "Its runs, timed or not, include those on the perfect crystal, and any on an element, but not those behind its hull of competing phases."]}}